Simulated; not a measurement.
{"formula": "SrZrSi2O7", "space_group": "C2", "property": "phonon spectrum", "method": {"name": "harmonic phonons by finite displacements in r²SCAN", "program": "The DFT code for the forces and phonopy 4.13 for the dynamical matrices, with our own scripts for the force constants, their interpolation and the sums", "known_error": "In our tests of r²SCAN on insulators without moments, the highest optical frequency at Γ, without any longitudinal shift, was typically 1.3% from the measured one (91 crystals) and the entropy at 298 K 1.2% (62), with nine in ten within about 6 and 4%, but one soft polar mode was 30% too low. Those tests had phonopy's usual interpolation, and not this one, which hasn't been tested against measurement. It's least sure for the softest sound waves, which it can make too stiff or too soft, and so for the displacements, above all in layers, chains or molecules."}, "notes": ["The force constants are from frozen waves at 6 distinct wavevectors, on a superlattice that is at least 9 Å across.", "The LO–TO splitting is from Born charges and ε∞ found by perturbation theory with r²SCAN.", "The optical frequencies at Γ are without the shift of the longitudinal modes.", "On a superlattice under 10 Å across the displacements may be off by 5% or more, since it has few of the long waves on which they rest.", "The sums over the modes are given whether or not the crystal survives to each temperature, and leave out anharmonicity and thermal expansion.", "An instability between the calculated wavevectors could be missed, as could a weak one to a uniform strain.", "The Debye temperature is that of a Debye spectrum with the same mean frequency, and can lie far from the usual one, which rests on the sound waves.", "Wavevectors q are in the reciprocal axes of the conventional cell. After ≡ comes the shortest equivalent one.", "The remaining notes are on the crystal's structure and ground state.", "The gap in r²SCAN is typically 20 to 30% too narrow, by our tests."], "caution": "The crystal's structure or ground state is in some doubt; see the notes after the results.", "values": {"has_imaginary_modes": false, "highest_frequency_cm-1": 1090, "optical_frequencies_at_gamma_cm-1": [57, 145, 146, 170, 180, 207, 233, 250, 259, 273, 317, 343, 364, 371, 409, 431, 443, 474, 500, 532, 539, 567, 661, 853, 878, 892, 936, 937, 973, 979], "highest_longitudinal_frequency_at_gamma_cm-1": 1087, "frequencies_at_zone_boundary_cm-1": {"q = (1, 0, 0) ≡ (0, 1, 0)": [52, 94, 145, 147, 159, 163, 192, 212, 225, 239, 242, 263, 281, 337, 339, 357, 386, 429, 431, 441, 468, 485, 514, 541, 563, 697, 854, 865, 935, 944, 955, 983, 1053], "q = (1/2, 1/2, 0)": [58, 68, 128, 137, 151, 167, 184, 193, 208, 221, 250, 264, 279, 313, 346, 351, 382, 420, 436, 448, 487, 496, 539, 549, 584, 668, 856, 889, 908, 935, 969, 988, 1045], "q = (1, 0, 1/2) ≡ (0, 1, 1/2)": [67, 85, 98, 122, 139, 142, 180, 208, 211, 230, 250, 280, 289, 308, 325, 333, 342, 400, 430, 457, 465, 505, 525, 570, 577, 680, 857, 879, 928, 944, 953, 980, 1013], "q = (0, 0, 1/2)": [73, 119, 136, 144, 159, 170, 184, 212, 217, 224, 265, 267, 298, 325, 328, 346, 373, 405, 431, 441, 473, 491, 518, 547, 592, 664, 871, 883, 893, 922, 961, 973, 1090], "q = (1/2, 1/2, 1/2)": [77, 96, 112, 129, 146, 169, 176, 204, 217, 232, 256, 273, 292, 302, 325, 335, 356, 411, 438, 448, 490, 502, 529, 561, 577, 662, 852, 880, 900, 942, 965, 985, 1041]}, "dispersion_cm-1": {"(ζ, 0, 0)": {"ζ = 0": [0, 0, 0, 63, 145, 147, 170, 183, 207, 233, 259, 270, 295, 317, 347, 364, 378, 410, 431, 474, 490, 501, 532, 539, 624, 661, 861, 878, 901, 937, 965, 979, 1058], "ζ = 1/2*": [63, 93, 118, 139, 154, 170, 177, 189, 199, 220, 239, 267, 293, 313, 341, 363, 382, 421, 437, 457, 486, 497, 515, 555, 584, 675, 858, 880, 909, 940, 968, 985, 1047], "ζ = 1": [52, 94, 145, 147, 159, 163, 192, 212, 225, 239, 242, 263, 281, 337, 339, 357, 386, 429, 431, 441, 468, 485, 514, 541, 563, 697, 854, 865, 935, 944, 955, 983, 1053]}, "(0, ζ, 0)": {"ζ = 0": [0, 0, 0, 57, 146, 148, 170, 180, 207, 241, 250, 271, 273, 343, 362, 371, 392, 409, 431, 443, 482, 500, 535, 555, 567, 668, 853, 892, 934, 936, 973, 978, 1030], "ζ = 1/2*": [46, 67, 102, 110, 154, 164, 186, 191, 209, 239, 243, 273, 275, 340, 349, 375, 379, 413, 431, 444, 477, 494, 524, 555, 559, 683, 853, 879, 934, 939, 967, 979, 1041], "ζ = 1": [52, 94, 145, 147, 159, 163, 192, 212, 225, 239, 242, 263, 281, 337, 339, 357, 386, 429, 431, 441, 468, 485, 514, 541, 563, 697, 854, 865, 935, 944, 955, 983, 1053]}, "(0, 0, ζ)": {"ζ = 0": [0, 0, 0, 66, 145, 146, 170, 180, 207, 233, 259, 261, 317, 342, 364, 371, 375, 409, 431, 445, 474, 503, 532, 539, 567, 661, 872, 878, 894, 937, 972, 979, 1079], "ζ = 1/4*": [62, 82, 92, 126, 145, 165, 172, 184, 201, 242, 254, 265, 320, 334, 351, 355, 375, 393, 438, 445, 474, 500, 519, 543, 581, 662, 872, 881, 892, 930, 965, 977, 1085], "ζ = 1/2": [73, 119, 136, 144, 159, 170, 184, 212, 217, 224, 265, 267, 298, 325, 328, 346, 373, 405, 431, 441, 473, 491, 518, 547, 592, 664, 871, 883, 893, 922, 961, 973, 1090]}}, "density_of_states": {"bin_width_cm-1": 100, "percent_of_modes": [6, 18, 15, 13, 13, 11, 3, 0, 7, 12, 3]}, "mean_frequency_cm-1": 451, "mean_frequency_by_element_cm-1": {"Sr": 144, "Zr": 232, "Si": 586, "O": 488}, "debye_temperature_of_the_mean_frequency_K": 866, "widest_gap_cm-1": 151, "branch_groups": [{"branches": 25, "range_cm-1": [0, 627], "kinetic_energy_percent": {"O": 62, "Si": 14, "Sr": 12, "Zr": 12}}, {"branches": 1, "range_cm-1": [655, 697], "kinetic_energy_percent": {"Si": 51, "O": 48}}, {"branches": 6, "range_cm-1": [848, 991], "kinetic_energy_percent": {"O": 72, "Si": 28}}, {"branches": 1, "range_cm-1": [1011, 1090], "kinetic_energy_percent": {"O": 64, "Si": 35}}], "zero_point_energy_meV_per_atom": 83.9, "vibrational_free_energy_meV_per_atom": {"50 K": 84, "100 K": 83, "200 K": 75, "298 K": 61, "600 K": -15, "1000 K": -168}, "vibrational_entropy_J_per_K_mol_atoms": {"50 K": 1.0, "100 K": 4.0, "200 K": 10.8, "298 K": 16.8, "600 K": 30.6, "1000 K": 42.4}, "isochoric_heat_capacity_J_per_K_mol_atoms": {"50 K": 2.4, "100 K": 6.7, "200 K": 13.1, "298 K": 17.0, "600 K": 22.0, "1000 K": 23.8}, "isochoric_specific_heat_at_298_K_J_per_g_K": 0.538, "mean_on_site_force_constant_N_per_m": {"Sr": 150, "Zr": 378, "Si": 712, "O": 300}, "rms_displacement_along_one_axis_at_298_K_Å": {"Sr": 0.097, "Zr": 0.061, "Si": 0.062, "O": 0.086}, "rms_displacement_along_one_axis_at_0_K_Å": {"Sr": 0.043, "Zr": 0.032, "Si": 0.04, "O": 0.057}, "rms_displacement_by_axis_at_298_K_Å": {"Sr": {"a": 0.09, "b": 0.072, "c": 0.129}, "Zr": {"a": 0.059, "b": 0.06, "c": 0.062}, "Si": {"a": 0.06, "b": 0.065, "c": 0.062}, "O": {"a": 0.086, "b": 0.084, "c": 0.087}}}, "structure": {"cell": {"a": 7.035, "b": 8.757, "c": 4.685, "beta": 100.1}, "sites": [["Sr", "2a", 0, 0, 0], ["Zr", "2a", 0, 0.5996, 0], ["Si", "4c", 0.2095, 0.2761, 0.4257], ["O", "2b", 0, 0.2129, 0.5], ["O", "4c", 0.1364, 0.7808, 0.277], ["O", "4c", 0.1757, 0.4363, 0.2463], ["O", "4c", 0.223, 0.644, 0.7803]], "relaxed_in": "r²SCAN", "starting_structure": "a calculated one from the Alexandria database"}, "ground_state": {"method": "r²SCAN", "program": "dft", "energy_above_hull_meV_per_atom": 30, "magnetic_order": "none"}, "notes_on_the_results": {"notes": ["For the interpolation, each force constant, apart from the dipoles' part, which is summed by Ewald's method, is shared among its pair's periodic images, with weights that fall as the seventh power of their distance, and the shares are then adjusted to meet Born and Huang's conditions of rotational invariance and zero stress. That leaves the modes at the superlattice's own wavevectors as they were calculated.", "The zone's boundary is listed only where a wave doubles the cell. The softest mode there has 88% of its kinetic energy on Sr. Sr moves furthest.", "The dispersion's lines are in the reciprocal axes of the conventional cell, and run from Γ up to the wave that doubles the primitive cell. A point with * is interpolated, which is least sure for the lowest branches, and can make a real mode imaginary, or an imaginary one real. At ζ = 0 the longitudinal modes have their shift for that direction. On a superlattice under 10 Å across, a low mode with * can be off by half or more, as one was in our test of HfVGe.", "The remaining notes are on the crystal's structure and ground state.", "Another structure of this formula, a measured one (COD 2009819) in space group P2_1/c, lies 21 meV per atom below the crystal."]}, "run_times": {"this_property": ["r²SCAN single point, 155 runs: from 10 s (11 atoms, 96 k-points) to 51 s (22 atoms, 48 k-points) on 4 vCPUs, summing to 63 min.", "r²SCAN DFPT permittivity and Born charges with their ground state (11 atoms, 75 k-points, further k-points of its own for the field's response): 10 s on 16 vCPUs (Intel Xeon).", "phonopy, phonon spectrum and thermal properties from given force constants (11 atoms): 9 s on 4 vCPUs (Intel Xeon).", "phonopy, phonon spectrum and thermal properties from given force constants (11 atoms): 22 s on 1 vCPU (Intel Xeon).", "phonopy, phonon density of states from given force constants (11 atoms): 9 s on 1 vCPU (Intel Xeon).", "phonopy, phonon dispersion from given force constants (11 atoms): 1 s on 1 vCPU (Intel Xeon).", "Together these used 4.3 vCPU-hours."]}}